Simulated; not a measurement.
{"formula": "CdSc2Se4", "space_group": "Fd-3m", "property": "phonon spectrum", "method": {"name": "harmonic phonons by finite displacements in r²SCAN+rVV10", "program": "The DFT code for the forces and phonopy 4.13 for the interpolation, with our own scripts for the force constants and sums", "known_error": "In our tests of r²SCAN on insulators without moments, the highest optical frequency at Γ, without any longitudinal shift, was typically 1.3% from the measured one (91 crystals) and the entropy at 298 K 1.2% (62), with nine in ten within about 6 and 4%, but one soft polar mode was 30% too low."}, "notes": ["The force constants are from frozen waves at 3 distinct wavevectors, on a superlattice that is at least 15 Å across.", "The LO–TO splitting is from Born charges and ε∞ found by perturbation theory with r²SCAN.", "The sums over the modes are given whether or not the crystal survives to each temperature, and leave out anharmonicity and thermal expansion.", "An instability between the calculated wavevectors could be missed, as could a weak one to a uniform strain.", "The Debye temperature is that of a Debye spectrum with the same mean frequency, and can lie far from the usual one, which rests on the sound waves.", "The dispersion's lines are in the reciprocal axes of the conventional cell, and run from Γ up to the wave that doubles the primitive cell. A point with * is interpolated, which is least sure for the lowest branches, and can make a real mode imaginary. At ζ = 0 the longitudinal modes have their shift for that direction."], "caution": "The crystal's structure or ground state is in some doubt; see the notes after the results.", "structure": {"origin_choice": 2, "cell": {"a": 11.229}, "sites": [["Cd", "8a", 0.125, 0.125, 0.125], ["Sc", "16d", 0.5, 0.5, 0.5], ["Se", "32e", 0.2596, 0.2596, 0.2596]], "relaxed_in": "r²SCAN+rVV10", "starting_structure": "a calculated one from the Materials Project"}, "values": {"has_imaginary_modes": false, "highest_frequency_cm-1": 304, "optical_frequencies_at_gamma_cm-1": [62, 62, 62, 66, 66, 66, 85, 85, 85, 103, 103, 122, 122, 122, 128, 128, 157, 157, 157, 177, 177, 177, 190, 190, 190, 190, 196, 196, 199, 199, 199, 201, 201, 201, 220, 279, 279, 279, 304], "frequencies_at_zone_boundary_cm-1": {"L": [37, 37, 52, 52, 60, 70, 70, 70, 86, 92, 92, 110, 110, 111, 114, 127, 128, 128, 129, 129, 155, 155, 170, 180, 180, 189, 191, 191, 191, 195, 195, 199, 199, 212, 223, 223, 224, 250, 250, 267, 275, 302], "X": [50, 50, 51, 51, 75, 75, 76, 76, 87, 87, 104, 104, 105, 105, 119, 119, 126, 126, 133, 133, 152, 152, 173, 173, 182, 182, 187, 187, 194, 194, 199, 199, 221, 221, 228, 228, 247, 247, 254, 254, 268, 268]}, "dispersion_cm-1": {"(ζ, 0, 0)": {"ζ = 0": [0, 0, 0, 62, 62, 64, 66, 66, 66, 85, 85, 85, 103, 103, 122, 122, 122, 128, 128, 157, 157, 157, 177, 177, 178, 190, 190, 190, 190, 196, 196, 199, 199, 201, 201, 201, 220, 253, 279, 279, 302, 304], "ζ = 1/2*": [34, 34, 58, 58, 60, 70, 72, 73, 73, 73, 91, 91, 98, 115, 123, 123, 124, 127, 132, 150, 154, 154, 171, 180, 180, 184, 190, 190, 192, 194, 199, 199, 207, 211, 211, 211, 222, 256, 269, 269, 287, 289], "ζ = 1": [50, 50, 51, 51, 75, 75, 76, 76, 87, 87, 104, 104, 105, 105, 119, 119, 126, 126, 133, 133, 152, 152, 173, 173, 182, 182, 187, 187, 194, 194, 199, 199, 221, 221, 228, 228, 247, 247, 254, 254, 268, 268]}, "(ζ, ζ, 0)": {"ζ = 0": [0, 0, 0, 62, 62, 64, 66, 66, 66, 85, 85, 85, 103, 103, 122, 122, 122, 128, 128, 157, 157, 157, 177, 177, 178, 190, 190, 190, 190, 196, 196, 199, 199, 201, 201, 201, 220, 253, 279, 279, 302, 304], "ζ = 1/2*": [33, 49, 54, 61, 66, 70, 70, 71, 75, 83, 90, 100, 107, 116, 123, 124, 127, 128, 129, 138, 146, 156, 175, 179, 180, 185, 188, 189, 190, 197, 198, 199, 211, 214, 216, 222, 223, 251, 262, 262, 279, 292], "ζ = 1": [50, 50, 51, 51, 75, 75, 76, 76, 87, 87, 104, 104, 105, 105, 119, 119, 126, 126, 133, 133, 152, 152, 173, 173, 182, 182, 187, 187, 194, 194, 199, 199, 221, 221, 228, 228, 247, 247, 254, 254, 268, 268]}, "(ζ, ζ, ζ)": {"ζ = 0": [0, 0, 0, 62, 62, 64, 66, 66, 66, 85, 85, 85, 103, 103, 122, 122, 122, 128, 128, 157, 157, 157, 177, 177, 178, 190, 190, 190, 190, 196, 196, 199, 199, 201, 201, 201, 220, 253, 279, 279, 302, 304], "ζ = 1/4*": [24, 24, 59, 60, 60, 63, 68, 68, 73, 83, 85, 85, 109, 109, 124, 124, 124, 129, 129, 146, 156, 156, 174, 179, 179, 188, 189, 191, 191, 196, 196, 199, 199, 207, 207, 208, 222, 258, 268, 268, 292, 302], "ζ = 1/2": [37, 37, 52, 52, 60, 70, 70, 70, 86, 92, 92, 110, 110, 111, 114, 127, 128, 128, 129, 129, 155, 155, 170, 180, 180, 189, 191, 191, 191, 195, 195, 199, 199, 212, 223, 223, 224, 250, 250, 267, 275, 302]}}, "density_of_states": {"bin_width_cm-1": 20, "percent_of_modes": [0, 2, 7, 12, 5, 8, 12, 5, 5, 18, 7, 6, 4, 5, 2, 0]}, "mean_frequency_cm-1": 153, "mean_frequency_by_element_cm-1": {"Cd": 102, "Sc": 198, "Se": 143}, "debye_temperature_of_the_mean_frequency_K": 293, "widest_gap_cm-1": 12, "branch_groups": [{"branches": 22, "range_cm-1": [0, 157], "kinetic_energy_percent": {"Se": 67, "Cd": 21, "Sc": 12}}, {"branches": 20, "range_cm-1": [169, 304], "kinetic_energy_percent": {"Sc": 47, "Se": 46}}], "zero_point_energy_meV_per_atom": 28.5, "vibrational_free_energy_meV_per_atom": {"50 K": 28, "100 K": 23, "200 K": 2, "298 K": -31, "600 K": -174, "1000 K": -423}, "vibrational_entropy_J_per_K_mol_atoms": {"50 K": 4.6, "100 K": 13.3, "200 K": 27.1, "298 K": 36.3, "600 K": 53.3, "1000 K": 65.9}, "isochoric_heat_capacity_J_per_K_mol_atoms": {"50 K": 8.4, "100 K": 16.7, "200 K": 22.2, "298 K": 23.6, "600 K": 24.6, "1000 K": 24.8}, "isochoric_specific_heat_at_298_K_J_per_g_K": 0.319, "mean_on_site_force_constant_N_per_m": {"Cd": 89, "Sc": 116, "Se": 111}, "rms_displacement_along_one_axis_at_298_K_Å": {"Cd": 0.115, "Sc": 0.108, "Se": 0.102}, "rms_displacement_along_one_axis_at_0_K_Å": {"Cd": 0.044, "Sc": 0.05, "Se": 0.043}}, "ground_state": {"method": "r²SCAN+rVV10", "program": "dft", "energy_above_hull_meV_per_atom": 0, "magnetic_order": "none"}, "notes_on_the_results": {"notes": ["The optical frequencies at Γ are without the shift of the longitudinal modes, which takes none above the highest.", "The zone's boundary is listed only where a wave doubles the cell. The softest mode there has 63% of its kinetic energy on Se, 19% on Sc and 18% on Cd, and moves the atoms mostly across the wavevector.", "The remaining notes are on the crystal's structure and ground state.", "At its size, the gap in r²SCAN+rVV10 is typically 20 to 40% too narrow, by our tests, and can be under half the real one."]}, "run_times": {"this_property": ["r²SCAN+rVV10 single point (14 atoms, 6×6×6 k-mesh): 23 s on 4 vCPUs (AMD EPYC).", "r²SCAN+rVV10 single point, 14 runs: from 33 s (14 atoms, 6×6×6 k-mesh) to 89 s (28 atoms, 108 k-points) on 16 vCPUs (AMD EPYC), summing to 15 min.", "r²SCAN DFPT permittivity and Born charges with their ground state (14 atoms, 4×4×4 k-mesh, 6×6×6 k-mesh for the density and further k-points of its own for the field's response): 36 s on 16 vCPUs (AMD EPYC).", "phonopy, phonon spectrum and thermal properties from given force constants (14 atoms): 4 s on 4 vCPUs (AMD EPYC).", "phonopy, phonon density of states from given force constants (14 atoms): 3 s on 4 vCPUs (AMD EPYC).", "phonopy, phonon dispersion from given force constants (14 atoms): 2 s on 4 vCPUs (AMD EPYC).", "Together these used 4.2 vCPU-hours."]}}